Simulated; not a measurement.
{"series": "A molecule breaks one of a surface atom's bonds (the etchant: H₂O; the proton's relay: none; the surface: α-quartz SiO₂(10-10) with 7.6 vicinal silanols per nm²; the site: 1; the atom's end groups at first: F; the kind of bond: one to the solid; the earlier steps' gas: HF)", "what_changes": "the number of earlier steps on that atom", "about": "These values are gathered from the members' own records, and the series may have further members that aren't given here. A pair of members is compared in the methods that have both. The methods disagree on it if two put it in opposite orders, each by more than any stated margin, and it's otherwise too close to tell if one is within that margin. Signs are counted likewise. A percentage is null where the mean size is within the margin. Agreement between methods doesn't show that they're right.", "quantities": [{"quantity": "the barrier from the lowest earlier minimum on the surface to the saddle, in eV", "methods_and_checks": ["Plane-wave PAW DFT on slabs in VASP 6.6.1, with no zero-point terms. A learned potential proposed the structures, r²SCAN+rVV10 converged them, and any other method is a single point on those. Where 17 saddles from the same search were set against experiments, mostly for small molecules on silicon and metals, r²SCAN+rVV10's energy from the gas was off by 0.38 eV on average (70% of their mean size), and too low in 16. Against seven measured activation energies of eliminations from silanes, halodisilanes and germanes in the gas, r²SCAN+rVV10 with zero-point terms was off by 0.18 eV on average (8%), and missed our mark on the changes between like reactions (0.28 eV off, or about 100% of their mean size). On those molecules ωB97M-V (7%) and CCSD(T) (5%) met our marks. The highest step of one atom's removal didn't predict the measured activation energies of eight whole etches of Si and SiO₂, and missed our mark. Three of those, all by halogens or their atoms, had a stage for which no path to a stable product was found, and the other five were off by 0.8 eV on average (about 80%). These checks, and any counts of repeated searches, are from calculations in our DFT code, another code. The quickest 26 of 28 steps that were searched afresh in both codes had the same sort of outcome, though in one a search found only a part of the path. Their r²SCAN+rVV10 barriers and other energies differed by a mean 0.018 eV (under 2%), and by at most 0.05 eV but for two reaction energies (0.13 and 0.28 eV), whose searches probably found different products. The other 2 weren't compared. RPBE has no dispersion term, so can put a state that dispersion binds, as it does a large adsorbed molecule, far too high. The methods' agreement is therefore also counted without it. A value “on a cluster” is a hybrid's on the slab, corrected to the named method on a cluster that is cut from it, and so isn't independent of that hybrid's."], "agreement": {"margin": 0.03, "all methods but CCSD(T) on a cluster and RPBE and ωB97M-V on a cluster": {"on_each_pair's_order": {"agree": 2, "disagree": 0, "too_close_to_tell": 1}}, "all methods": {"on_each_pair's_order": {"agree": 2, "disagree": 1}}, "HSE06-D3(BJ) against r²SCAN+rVV10": {"on_each_pair's_order": {"agree": 2, "disagree": 0, "too_close_to_tell": 1}, "mean_difference": 0.04, "mean_absolute_difference_as_percent_of_the_mean_size": 2.9}, "rev-vdW-DF2 against r²SCAN+rVV10": {"on_each_pair's_order": {"agree": 2, "disagree": 0, "too_close_to_tell": 1}, "mean_difference": -0.0867, "mean_absolute_difference_as_percent_of_the_mean_size": 6.2}, "CCSD(T) on a cluster against r²SCAN+rVV10": {"on_each_pair's_order": {"agree": 2, "disagree": 0, "too_close_to_tell": 1}, "mean_difference": 0.207, "mean_absolute_difference_as_percent_of_the_mean_size": 14.8}, "RPBE against r²SCAN+rVV10": {"on_each_pair's_order": {"agree": 2, "disagree": 0, "too_close_to_tell": 1}, "mean_difference": 0.133, "mean_absolute_difference_as_percent_of_the_mean_size": 9.5}, "ωB97M-V on a cluster against r²SCAN+rVV10": {"on_each_pair's_order": {"agree": 2, "disagree": 0, "too_close_to_tell": 1}, "mean_difference": 0.0833, "mean_absolute_difference_as_percent_of_the_mean_size": 6.0}}}, {"quantity": "the largest rise on the whole way from the reactants to the products, any desorption included, in eV", "methods_and_checks": ["Plane-wave PAW DFT on slabs in VASP 6.6.1, with no zero-point terms. A learned potential proposed the structures, r²SCAN+rVV10 converged them, and any other method is a single point on those. Where 17 saddles from the same search were set against experiments, mostly for small molecules on silicon and metals, r²SCAN+rVV10's energy from the gas was off by 0.38 eV on average (70% of their mean size), and too low in 16. Against seven measured activation energies of eliminations from silanes, halodisilanes and germanes in the gas, r²SCAN+rVV10 with zero-point terms was off by 0.18 eV on average (8%), and missed our mark on the changes between like reactions (0.28 eV off, or about 100% of their mean size). On those molecules ωB97M-V (7%) and CCSD(T) (5%) met our marks. The highest step of one atom's removal didn't predict the measured activation energies of eight whole etches of Si and SiO₂, and missed our mark. Three of those, all by halogens or their atoms, had a stage for which no path to a stable product was found, and the other five were off by 0.8 eV on average (about 80%). These checks, and any counts of repeated searches, are from calculations in our DFT code, another code. The quickest 26 of 28 steps that were searched afresh in both codes had the same sort of outcome, though in one a search found only a part of the path. Their r²SCAN+rVV10 barriers and other energies differed by a mean 0.018 eV (under 2%), and by at most 0.05 eV but for two reaction energies (0.13 and 0.28 eV), whose searches probably found different products. The other 2 weren't compared. RPBE has no dispersion term, so can put a state that dispersion binds, as it does a large adsorbed molecule, far too high. The methods' agreement is therefore also counted without it. A value “on a cluster” is a hybrid's on the slab, corrected to the named method on a cluster that is cut from it, and so isn't independent of that hybrid's."], "agreement": {"margin": 0.03, "all methods but CCSD(T) on a cluster and RPBE and ωB97M-V on a cluster": {"on_each_pair's_order": {"agree": 2, "disagree": 0, "too_close_to_tell": 1}}, "all methods": {"on_each_pair's_order": {"agree": 2, "disagree": 1}}, "HSE06-D3(BJ) against r²SCAN+rVV10": {"on_each_pair's_order": {"agree": 2, "disagree": 0, "too_close_to_tell": 1}, "mean_difference": 0.04, "mean_absolute_difference_as_percent_of_the_mean_size": 2.9}, "rev-vdW-DF2 against r²SCAN+rVV10": {"on_each_pair's_order": {"agree": 2, "disagree": 0, "too_close_to_tell": 1}, "mean_difference": -0.0867, "mean_absolute_difference_as_percent_of_the_mean_size": 6.2}, "CCSD(T) on a cluster against r²SCAN+rVV10": {"on_each_pair's_order": {"agree": 2, "disagree": 0, "too_close_to_tell": 1}, "mean_difference": 0.207, "mean_absolute_difference_as_percent_of_the_mean_size": 14.8}, "RPBE against r²SCAN+rVV10": {"on_each_pair's_order": {"agree": 2, "disagree": 0, "too_close_to_tell": 1}, "mean_difference": 0.133, "mean_absolute_difference_as_percent_of_the_mean_size": 9.5}, "ωB97M-V on a cluster against r²SCAN+rVV10": {"on_each_pair's_order": {"agree": 2, "disagree": 0, "too_close_to_tell": 1}, "mean_difference": 0.0833, "mean_absolute_difference_as_percent_of_the_mean_size": 6.0}}}, {"quantity": "the saddle's energy from the gas, in eV", "methods_and_checks": ["Plane-wave PAW DFT on slabs in VASP 6.6.1, with no zero-point terms. A learned potential proposed the structures, r²SCAN+rVV10 converged them, and any other method is a single point on those. Where 17 saddles from the same search were set against experiments, mostly for small molecules on silicon and metals, r²SCAN+rVV10's energy from the gas was off by 0.38 eV on average (70% of their mean size), and too low in 16. Against seven measured activation energies of eliminations from silanes, halodisilanes and germanes in the gas, r²SCAN+rVV10 with zero-point terms was off by 0.18 eV on average (8%), and missed our mark on the changes between like reactions (0.28 eV off, or about 100% of their mean size). On those molecules ωB97M-V (7%) and CCSD(T) (5%) met our marks. The highest step of one atom's removal didn't predict the measured activation energies of eight whole etches of Si and SiO₂, and missed our mark. Three of those, all by halogens or their atoms, had a stage for which no path to a stable product was found, and the other five were off by 0.8 eV on average (about 80%). These checks, and any counts of repeated searches, are from calculations in our DFT code, another code. The quickest 26 of 28 steps that were searched afresh in both codes had the same sort of outcome, though in one a search found only a part of the path. Their r²SCAN+rVV10 barriers and other energies differed by a mean 0.018 eV (under 2%), and by at most 0.05 eV but for two reaction energies (0.13 and 0.28 eV), whose searches probably found different products. The other 2 weren't compared. RPBE has no dispersion term, so can put a state that dispersion binds, as it does a large adsorbed molecule, far too high. The methods' agreement is therefore also counted without it. A value “on a cluster” is a hybrid's on the slab, corrected to the named method on a cluster that is cut from it, and so isn't independent of that hybrid's."], "agreement": {"margin": 0.03, "all methods but CCSD(T) on a cluster and RPBE and ωB97M-V on a cluster": {"on_each_pair's_order": {"agree": 2, "disagree": 0, "too_close_to_tell": 1}}, "all methods": {"on_each_pair's_order": {"agree": 2, "disagree": 1}}, "HSE06-D3(BJ) against r²SCAN+rVV10": {"on_each_pair's_order": {"agree": 2, "disagree": 0, "too_close_to_tell": 1}, "mean_difference": 0.127, "mean_absolute_difference_as_percent_of_the_mean_size": 20.9}, "rev-vdW-DF2 against r²SCAN+rVV10": {"on_each_pair's_order": {"agree": 2, "disagree": 0, "too_close_to_tell": 1}, "mean_difference": -0.0133, "mean_absolute_difference_as_percent_of_the_mean_size": 2.2}, "CCSD(T) on a cluster against r²SCAN+rVV10": {"on_each_pair's_order": {"agree": 2, "disagree": 0, "too_close_to_tell": 1}, "mean_difference": 0.293, "mean_absolute_difference_as_percent_of_the_mean_size": 48.4}, "RPBE against r²SCAN+rVV10": {"on_each_pair's_order": {"agree": 2, "disagree": 0, "too_close_to_tell": 1}, "mean_difference": 0.587, "mean_absolute_difference_as_percent_of_the_mean_size": 96.7}, "ωB97M-V on a cluster against r²SCAN+rVV10": {"on_each_pair's_order": {"agree": 2, "disagree": 0, "too_close_to_tell": 1}, "mean_difference": 0.17, "mean_absolute_difference_as_percent_of_the_mean_size": 28.0}}}, {"quantity": "the adsorption energy, in eV", "methods_and_checks": ["Plane-wave PAW DFT on slabs in VASP 6.6.1, with no zero-point terms. A learned potential proposed the structures, r²SCAN+rVV10 converged them, and any other method is a single point on those. Where 17 saddles from the same search were set against experiments, mostly for small molecules on silicon and metals, r²SCAN+rVV10's energy from the gas was off by 0.38 eV on average (70% of their mean size), and too low in 16. Against seven measured activation energies of eliminations from silanes, halodisilanes and germanes in the gas, r²SCAN+rVV10 with zero-point terms was off by 0.18 eV on average (8%), and missed our mark on the changes between like reactions (0.28 eV off, or about 100% of their mean size). On those molecules ωB97M-V (7%) and CCSD(T) (5%) met our marks. The highest step of one atom's removal didn't predict the measured activation energies of eight whole etches of Si and SiO₂, and missed our mark. Three of those, all by halogens or their atoms, had a stage for which no path to a stable product was found, and the other five were off by 0.8 eV on average (about 80%). These checks, and any counts of repeated searches, are from calculations in our DFT code, another code. The quickest 26 of 28 steps that were searched afresh in both codes had the same sort of outcome, though in one a search found only a part of the path. Their r²SCAN+rVV10 barriers and other energies differed by a mean 0.018 eV (under 2%), and by at most 0.05 eV but for two reaction energies (0.13 and 0.28 eV), whose searches probably found different products. The other 2 weren't compared. RPBE has no dispersion term, so can put a state that dispersion binds, as it does a large adsorbed molecule, far too high. The methods' agreement is therefore also counted without it. A value “on a cluster” is a hybrid's on the slab, corrected to the named method on a cluster that is cut from it, and so isn't independent of that hybrid's."], "agreement": {"margin": 0.03, "all methods but CCSD(T) on a cluster and RPBE and ωB97M-V on a cluster": {"on_each_pair's_order": {"agree": 2, "disagree": 0, "too_close_to_tell": 1}}, "all methods": {"on_each_pair's_order": {"agree": 1, "disagree": 0, "too_close_to_tell": 2}}, "HSE06-D3(BJ) against r²SCAN+rVV10": {"on_each_pair's_order": {"agree": 2, "disagree": 0, "too_close_to_tell": 1}, "mean_difference": 0.09, "mean_absolute_difference_as_percent_of_the_mean_size": 11.3}, "rev-vdW-DF2 against r²SCAN+rVV10": {"on_each_pair's_order": {"agree": 2, "disagree": 0, "too_close_to_tell": 1}, "mean_difference": 0.0733, "mean_absolute_difference_as_percent_of_the_mean_size": 9.2}, "CCSD(T) on a cluster against r²SCAN+rVV10": {"on_each_pair's_order": {"agree": 2, "disagree": 0, "too_close_to_tell": 1}, "mean_difference": 0.09, "mean_absolute_difference_as_percent_of_the_mean_size": 11.3}, "RPBE against r²SCAN+rVV10": {"on_each_pair's_order": {"agree": 1, "disagree": 0, "too_close_to_tell": 2}, "mean_difference": 0.457, "mean_absolute_difference_as_percent_of_the_mean_size": 57.6}, "ωB97M-V on a cluster against r²SCAN+rVV10": {"on_each_pair's_order": {"agree": 2, "disagree": 0, "too_close_to_tell": 1}, "mean_difference": 0.0867, "mean_absolute_difference_as_percent_of_the_mean_size": 10.9}}}, {"quantity": "the reaction energy, in eV"}]}